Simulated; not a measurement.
{"formula": "Ba2MnPaS5", "space_group": "Cmc2_1", "property": "effective masses", "method": {"name": "r²SCAN+rVV10 without spin–orbit coupling or phonons, as the bare bands' conductivity masses, averaged over each edge's carriers at 300 K", "program": "The DFT code and BoltzTraP2 26.3.1", "known_error": "We have no test on magnets or on bands as narrow as its holes', whose masses depend strongly on the functional, and whose real carriers often hop as small polarons."}, "notes": ["A carrier's mass is the harmonic mean over directions.", "The distance to the next band is the least at one k-point, among the states within 0.1 eV of the edge.", "The moments are held in their order, which a real crystal may have lost at 300 K. Another order, even of nearly the same energy, can halve or double a heavy mass.", "Values are capped at 50 mₑ. A heavier mass is only rough, and the interpolation's noise can make it far too light.", "In reality an actinide's 5f bands are much changed by spin–orbit coupling and by correlation, which are left out, so the figures for any edge that is made of them are only a rough guide.", "The remaining notes are on the crystal's structure and ground state.", "Few compounds of Pa have been made, so a missing competing phase is likelier than usual.", "A partly filled 5f shell has several states in r²SCAN, and a calculation can end in one that is up to 0.1 eV per atom above the lowest, with another gap and another ranking of the magnetic orders.", "r²SCAN puts the filled 5f levels of protactinium too high and the empty ones too low, so the real gap may be much wider than r²SCAN's.", "The ground state's band edges weren't searched for again with spin–orbit coupling, so its gap with that may be too wide. The ground state's two gaps alone don't show whether spin–orbit coupling has inverted the bands.", "With spin–orbit coupling a gap in r²SCAN+rVV10 is usually too narrow, unless the bands are inverted, so it needn't be nearer the real one than the gap without.", "r²SCAN+rVV10 can choose the wrong magnetic order, or give one to a crystal that really has none."], "caution": "Some of these results are doubtful; see the notes after them.", "structure": {"cell": {"a": 4.194, "b": 17.781, "c": 12.787}, "sites": [["Ba", "4a", 0, 0.1084, 0], ["Ba", "4a", 0, 0.1242, 0.3648], ["Mn", "4a", 0, 0.4485, 0.2456], ["Pa", "4a", 0, 0.2034, 0.6663], ["S", "4a", 0, 0.0492, 0.6526], ["S", "4a", 0, 0.2907, 0.0262], ["S", "4a", 0, 0.3121, 0.3093], ["S", "4a", 0, 0.3525, 0.68], ["S", "4a", 0, 0.5028, 0.4109]], "relaxed_in": "r²SCAN+rVV10", "starting_structure": "a calculated one from the Alexandria database"}, "values": {"electron_mass_mₑ": 0.74, "electron_masses_by_direction_mₑ": {"along c": 0.54, "along a": 0.68, "along b": 1.4}, "electron_density_of_states_mass_mₑ": 0.75, "effective_density_of_conduction_states_at_300_K_per_cm3": 1.6e+19, "distance_to_the_next_conduction_band_of_its_spin_eV": 0.38, "hole_mass_mₑ": "over 50", "hole_masses_by_direction_mₑ": {"along c": "over 50", "along a": "over 50", "along b": "over 50"}, "hole_density_of_states_mass_mₑ": 20, "effective_density_of_valence_states_at_300_K_per_cm3": 2.3e+21, "distance_to_the_next_valence_band_of_its_spin_eV": 0.0}, "ground_state": {"method": "r²SCAN+rVV10", "program": "dft", "energy_above_hull_meV_per_atom": 22, "magnetic_order": "antiferromagnetic"}, "notes_on_the_results": {"notes": ["Spin–orbit coupling, which is left out, takes much of r²SCAN+rVV10's gap, so the real masses may be far from these, and even several times lighter.", "Holes: 55 mₑ along c, 93 along a and 2000 along b, with a harmonic mean of 100. Their density-of-states mass, with all bands and valleys, is 20.3 mₑ. At the edge's own wavevector, the next band of its spin lies 0.02 eV lower. Among the states within 0.1 eV of the edge, that vertical distance falls to zero.", "The gap of these bands, 0.34 eV, is well under HSE06's, 1.62, so their edges may be other states than the real ones, or have other shapes.", "The real crystal may be a metal, without these band edges.", "The magnetic cell is twice as large as the crystal's primitive cell. That folds the bands, so the next band can be the same one, brought from another wavevector.", "The remaining notes are on the crystal's structure and ground state.", "The ground state's moments on protactinium are the spins alone, without the orbital moments that spin–orbit coupling brings. The real moments on protactinium, and their order, may be quite different, or they may vanish."]}, "run_times": {"this_property": ["r²SCAN+rVV10 single point with band energies, 5 runs (36 atoms, 48 k-points, spin-polarised): from 2.5 min (bands at 31 k-points) to 12 min (bands at 320 k-points) on 16 vCPUs, summing to 29 min.", "BoltzTraP2, band interpolation and Boltzmann transport (36 atoms, 8 bands, 477 irreducible k-points): 3 s on 4 vCPUs (AMD EPYC).", "Together these used 7.6 vCPU-hours."]}}